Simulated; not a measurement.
{"formula": "TlCrMo2O8", "space_group": "P-3m1", "property": "band gap", "method": {"name": "HSE06, without phonons or spin–orbit coupling, but for the values that name the coupling", "program": "dft", "known_error": "In our tests on 44 magnetic insulators of 3d metals, HSE06 missed the measured gap, mostly an edge of absorption, by 0.7 eV on average, and was usually too wide."}, "notes": ["Whether the gap is direct is judged in the zone of the magnetic cell, which is twice as large as the crystal's primitive cell and folds its bands.", "Excitations within a partly filled d shell can absorb light far below this gap.", "That is with the moments along c, and is only an estimate, since a magnet's band edges may be other states in the two methods.", "The remaining notes are on the crystal's structure and ground state.", "r²SCAN+U can choose the wrong magnetic order, or give one to a crystal that really has none."], "caution": "The crystal's structure or ground state is in some doubt; see the notes after the results.", "values": {"band_gap_eV": 4.16, "gap_type": "indirect", "least_direct_gap_eV": 4.19, "band_gap_with_spin_orbit_eV": 4.15, "sizes_of_the_largest_moments_within_atomic_spheres_μB": {"Cr": 2.4}}, "structure": {"cell": {"a": 5.663, "c": 7.339}, "sites": [["Tl", "1a", 0, 0, 0], ["Cr", "1b", 0, 0, 0.5], ["Mo", "2d", "1/3", "2/3", 0.2668], ["O", "2d", "1/3", "2/3", 0.0319], ["O", "6i", 0.161, 0.839, 0.3425]], "relaxed_in": "r²SCAN+U (U = 1 eV on Cr and 2.7 eV on Mo)", "starting_structure": "a calculated one from the Open Quantum Materials Database"}, "ground_state": {"method": "r²SCAN+U", "program": "dft", "energy_above_hull_meV_per_atom": 6, "band_gap_eV": 2.97, "band_gap_with_spin_orbit_eV": 2.95, "magnetic_order": "antiferromagnetic"}, "notes_on_the_results": {"notes": ["The gap with spin–orbit coupling is HSE06's, less the 0.01 eV that the coupling takes from the gap in r²SCAN+U on this structure.", "The remaining notes are on the crystal's structure and ground state.", "The crystal lies 6 meV per atom above another structure of this formula, one from the Materials Project in space group Pnma."]}, "run_times": {"this_property": ["HSE06 single point with band energies (24 atoms, 30 k-points, bands at 7 k-points, spin-polarised): 2.0 min on 16 vCPUs (Intel Xeon)."]}}